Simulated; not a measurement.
{"formula": "Sc2HfPt2", "space_group": "P4/mbm", "property": "orbital make-up of the electronic states", "method": {"name": "r²SCAN, with Löwdin's projections of the states", "program": "our DFT code", "known_error": "In our tests on 61 crystals, our DFT code and VASP agreed within 0.05 eV on a centre and 1 point on a share nine times in ten, but another choice of orbitals often changes a share by 10 to 60% of itself, and typically moves a centre by 0.1 eV, or by 0.3 for an early metal's d and 0.7 for a metal's p."}, "notes": ["Our DFT code projects the states on free atoms' orbitals, made orthogonal by Löwdin's method, and our own script averages over energy, so counts and shares are approximate.", "A shell's centre is the mean energy of the middle 80% of its filled states, over all its element's atoms, and its marks are the means around their 10% and 90% points. Its count includes its share of the bonds, so a formally empty shell has one too.", "Energies are from the Fermi level, and states are counted down to −12 eV, or −17 for Sc 3d and Hf 5d. A shell may have gaps between its marks, so its centre is a mean and needn't be a level. Weight in a distant band can pull a mark far out, and the centre too.", "Densities of states are of both spins, and are converged to about 5%, except beside narrow peaks and in dips. Those at the Fermi level are averaged over about 0.1 eV, so beside a steep edge they take in its tail.", "The rest of the states lies in shells that aren't named, such as most elements' outer s, or in no orbital, as between the atoms. Most metals' empty p shells aren't projected on, so their neighbours' counts and shares take in part of that weight.", "The d shell of Sc is wide enough to take in part of the neighbours' states, so its weight in the filled states and at the Fermi level can be too high.", "These states are calculated without spin–orbit coupling, which would split Hf 5d and Pt 5d."], "structure": {"cell": {"a": 7.208, "c": 3.761}, "sites": [["Sc", "4g", 0.1632, 0.6632, 0], ["Hf", "2b", 0, 0, 0.5], ["Pt", "4h", 0.361, 0.861, 0.5]], "relaxed_in": "r²SCAN", "starting_structure": "a calculated one from the Alexandria database"}, "values": {"filled_shells": {"Sc 3d": {"electrons_per_atom": 1.7, "centre_eV": -2.59, "lower_mark_eV": -5.1, "upper_mark_eV": -0.2}, "Hf 5d": {"electrons_per_atom": 3.0, "centre_eV": -2.26, "lower_mark_eV": -5.0, "upper_mark_eV": -0.2}, "Pt 5d": {"electrons_per_atom": 9.0, "centre_eV": -4.06, "lower_mark_eV": -5.1, "upper_mark_eV": -2.7}}, "states_at_the_fermi_level_per_eV_per_atom": 0.87, "mean_states_per_eV_per_atom_in_ranges_from_the_fermi_level": {"−1.5 to 0 eV": 0.54, "−0.3 to 0 eV": 0.75, "0 to 0.3 eV": 1.24, "0 to 1.5 eV": 1.08}, "shares_at_the_fermi_level_percent": {"Sc 3d": 42, "Hf 5d": 31, "Pt 5d": 8, "the rest": 19}, "states_at_the_fermi_level_per_eV_per_atom_of_its_element": {"Sc 3d": 0.92, "Hf 5d": 1.36, "Pt 5d": 0.17}}, "ground_state": {"method": "r²SCAN", "program": "our DFT code", "energy_above_hull_meV_per_atom": 117, "magnetic_order": "none"}, "notes_on_the_results": {"notes": ["Within 1.5 eV of the Fermi level the density of states, per eV and atom and averaged over about 0.1 eV, is highest (1.92) at +0.35 eV. It stays above half of that from +0.08 to +0.68 eV. Within 1.5 eV of the Fermi level it is lowest (0.26) at −1.35 eV."]}, "run_times": {"this_property": ["Our DFT code, r²SCAN single point with density of states (10 atoms, 250 k-points, 1,458-point k-mesh for the density of states): 31 s on 16 vCPUs (Intel Xeon)."]}}